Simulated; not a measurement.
{"kind": "a ferroelectric domain wall in a random alloy", "material": "Al₀.₈₃₃Y₀.₁₆₇N", "phase": "wurtzite (P6₃mc), whose non-polar parent has flat hexagonal layers. That phase is assumed, and needn't be the stable one, nor switch in practice", "condition": "on its own relaxed lattice", "wall": "180° wall on (21-30), an IDB* with a kink every 2½ cells, whose step moves those kinks", "method": "Plane-wave PAW DFT at 0 K, with no applied field and no zero-point energy, in the DFT code, whose builds are named with the runs below. The main method is r²SCAN+rVV10, on whose forces the structures were relaxed. The periodic cell has 216 sites and two walls, and is 28 Å long. It holds one random arrangement (number 1), with the guests spread evenly over the planes, and its lattice is the single domain's, relaxed in the host's shape. The wall's energy is the mean of four walls, from two cells in which the domains have changed places, so that the alloy's local preference for either domain cancels. One wall was then put at four places, 1.1 Å apart, which climbing elastic bands join. The learned potential PET-MAD proposed starts and steps. It relaxed 6 shaken copies of each single domain, 11 of each place of the wall and several starting paths for each band, and DFT tried the lowest. A copy of a single domain in which a row had reversed wasn't counted, though in a rich alloy one can be lower. The values in r²SCAN, PBEsol, LDA and HSE06 are single points on the main method's structures, stretched as each one's lattice of the pure host is, which tend to agree better than separate relaxations would. In a rich alloy the pure host's stretch leaves the other methods under stress. The DFT code's energies are on a shifted 2×2×1 k-mesh, at a cutoff of 540 eV (510 in HSE06). Its search for lower electronic states was on for each of those points, which were closed shells, without spin. Each step reverses only two columns, so its barrier goes by the few cations in those, and no mean is given.", "numerical_checks": "One arrangement in a small cell is only a sample. Along one series of AlScN the wall's energy strayed from a smooth trend by up to about 20%. Barriers hold only for the cell that is named, since in AlN eight lone defects' effects on one changed by 100% of their mean size, on average, in a cell of twice the area.", "series": ["The 180° wall on (21-30), an IDB* with a kink every 2½ cells, whose step moves those kinks, in AlN alloyed with Y, in arrangement 1, changing the share of its Al that is replaced", "The 180° wall on (21-30), an IDB* with a kink every 2½ cells, whose step moves those kinks, in AlN with about 17% of its Al replaced, in arrangement 1, changing the guests"], "lab_check": "No measured barrier or binding energy was found, nor any directly measured wall energy, so those are unchecked. The main method met five of six marks on walls' structure and gap, which were set beforehand. At GaN's (10-10) wall one domain's Ga layers lie 7.5 pm along c from the other's N layers, against a measured 8 ± 1 (7% less), and the wall expands by 4.7 pm, against 0 ± 4, which is the miss (1.7% of the planes' spacing; Labat et al., doi:10.1021/acsnano.5b03857). That plane is lower than (11-20), as is seen. The gap there is unchanged within 0.4%, where luminescence suggests a fall of 0.55% (arXiv:1607.04036). That met its mark only barely, so small changes of a gap shouldn't be trusted. In GaN with 31% Sc, the steps between facing columns are 2% larger for the metals, and 15% smaller for N, than those imaged in a film that its authors modelled at that share (arXiv:2312.08645).", "doubts": ["Some of these results are doubtful; see the notes after them."], "wall_energy_mJ_per_m2": {"r²SCAN+rVV10": 239, "r²SCAN": 229, "PBEsol": 225, "LDA": 238, "HSE06": 225}, "agreement": "The methods agree on the sign of the wall's energy, and span 6% of the largest value.", "frame": "The wall lies in the xy plane, with the domain A above it and B below, and a step moves it upwards, so that B grows. From the non-polar parent, A's cations are shifted against its anions towards +x, and B's towards −x, and at a 90° wall both towards +z as well. A row is a line of atoms along x.", "steps": [{"band": 1, "cations_in_the_rows_that_reverse": {"Al": 3, "Y": 1}, "top_over_its_first_and_last_end_eV": {"r²SCAN+rVV10": [0.662, 0.281], "r²SCAN": [0.67, 0.3], "PBEsol": [0.608, 0.276], "LDA": [0.625, 0.278], "HSE06": [0.665, 0.303]}, "highest_climb_between_its_images_upwards_and_downwards_eV": {"r²SCAN+rVV10": [0.66, 0.55]}}, {"band": 2, "cations_in_the_rows_that_reverse": {"Al": 3, "Y": 1}, "barrier_upwards_and_downwards_eV": {"r²SCAN+rVV10": [0.831, 1.129], "r²SCAN": [0.839, 1.133], "PBEsol": [0.759, 1.03], "LDA": [0.79, 1.067], "HSE06": [0.825, 1.124]}}, {"band": 3, "cations_in_the_rows_that_reverse": {"Al": 3, "Y": 1}, "top_over_its_first_and_last_end_eV": {"r²SCAN+rVV10": [0.448, 0.578], "r²SCAN": [0.423, 0.568], "PBEsol": [0.411, 0.505], "LDA": [0.446, 0.536], "HSE06": [0.412, 0.547]}, "highest_climb_between_its_images_upwards_and_downwards_eV": {"r²SCAN+rVV10": [0.62, 0.58]}}], "in_r²SCAN+rVV10": {"lattice_Å": {"a": 3.221, "c": 5.089}, "shift_between_the_domains_as_a_share_of_the_pure_host's": 0.991, "wall's_area_in_the_cell_Å2": 86.7, "pure_host's_wall_energy_mJ_per_m2": 292, "bonds_and_charges": {"about": "An ion's neighbours are the counter-ions within 1.27 times the mean of its three shortest bonds.", "in_a_single_domain": {"Al": {"ions_by_number_of_neighbours": {"4": 90}, "shortest_mean_longest_bond_Å": [1.817, 1.913, 2.022], "least_and_most_Bader_charge": [2.47, 2.5]}, "N": {"least_and_most_Bader_charge": [-2.5, -2.03]}, "Y": {"ions_by_number_of_neighbours": {"4": 15, "5": 3}, "shortest_mean_longest_bond_Å": [2.136, 2.215, 2.731], "least_and_most_Bader_charge": [1.94, 1.98]}}, "within_2.9_Å_of_the_walls": {"Al": {"ions_by_number_of_neighbours": {"4": 40}, "shortest_mean_longest_bond_Å": [1.807, 1.908, 2.071], "least_and_most_Bader_charge": [2.48, 2.5]}, "N": {"least_and_most_Bader_charge": [-2.5, -2.05]}, "Y": {"ions_by_number_of_neighbours": {"4": 6, "5": 2}, "shortest_mean_longest_bond_Å": [2.124, 2.221, 2.682], "least_and_most_Bader_charge": [1.92, 1.98]}}}}, "gap_on_the_k-mesh,_which_misses_Γ,_in_a_single_domain_and_with_the_walls_eV": {"r²SCAN+rVV10": [4.1, 3.82], "HSE06": [4.93, 4.66]}, "structure_in_r²SCAN+rVV10": {"about": "The atoms within 2.9 Å of the plane where the domains were joined, in Å.", "cell": [[10.178, 0.0, 0.0], [0.0, 8.521, 0.0], [0.175, 2.872, 28.486]], "atoms": ["Al -0.404 2.456 -2.831", "N 7.890 2.486 -2.881", "Al 2.121 4.146 -2.555", "N 0.200 4.270 -2.493", "Al 7.191 4.218 -2.444", "N 5.278 4.272 -2.384", "Al -0.599 7.935 -1.762", "N 2.749 8.092 -1.964", "Y 4.938 7.803 -1.919", "N 7.613 7.903 -1.756", "Al 2.120 1.233 -1.570", "N 0.164 1.193 -1.481", "Al 7.204 1.309 -1.591", "N 5.350 1.362 -1.800", "Al -0.441 4.877 -0.781", "N 2.721 4.538 -0.824", "Al 4.628 4.757 -0.668", "N 7.814 4.845 -0.773", "Y 2.297 6.657 -0.417", "N 0.007 6.705 -0.455", "Al 7.170 6.540 -0.392", "N 5.128 6.479 -0.170", "Al 0.345 1.787 0.344", "N 2.358 1.700 0.349", "Y 5.021 1.765 0.327", "N 7.286 1.952 0.153", "Al 2.714 3.521 0.765", "N -0.311 3.544 0.630", "Al 7.918 3.597 0.665", "N 4.607 3.792 0.944", "Al 0.191 7.273 1.362", "N 2.060 7.366 1.615", "Al 5.392 7.119 1.581", "N 7.265 7.045 1.360", "Al 2.740 0.517 1.929", "N -0.125 0.610 1.764", "Y 7.837 0.578 1.746", "N 4.694 0.322 2.030", "Al 0.168 4.123 2.376", "N 2.033 3.896 2.463", "Al 5.433 4.170 2.569", "N 7.335 4.116 2.459", "N -0.422 5.921 2.513", "Al 7.853 5.953 2.720"]}, "notes_on_the_results": {"doubts": ["Band 3 passes a form that lies at least 46 meV below both its ends (7% of its height), which the values leave out."]}, "run_times": ["r²SCAN+rVV10 relaxation of the unit cell, with starts or steps proposed by the learned potential PET-MAD, and its Berry phases (4 atoms): 26 s on 8 vCPUs (AMD EPYC).", "r²SCAN+rVV10 relaxations and elastic bands of a clean wall in the DFT code, with starts or steps proposed by the learned potential PET-MAD (108 atoms): 710 s on 8 vCPUs (AMD EPYC).", "r²SCAN+rVV10 single points, with a search for lower electronic states (108 atoms): 142 s on 8 vCPUs (AMD EPYC).", "r²SCAN+rVV10 relaxations of the alloy's two single domains, in the DFT code, with starts or steps proposed by the learned potential PET-MAD (216 atoms): 362 s on 8 vCPUs (AMD EPYC).", "r²SCAN+rVV10 relaxations of the alloy with the wall at one place, in the DFT code, with starts or steps proposed by the learned potential PET-MAD, 5 runs (216 atoms): 200 to 314 s each on 8 vCPUs (AMD EPYC).", "r²SCAN+rVV10 elastic bands of one step of the wall, in the DFT code, with starts or steps proposed by the learned potential PET-MAD, 3 runs (216 atoms): 1,020 to 1,775 s each on 8 vCPUs (AMD EPYC).", "r²SCAN+rVV10 single points, with a search for lower electronic states (216 atoms): 835 s on 16 vCPUs (AMD EPYC).", "r²SCAN relaxation of the unit cell, with starts or steps proposed by the learned potential PET-MAD, and its Berry phases (4 atoms): 22 s on 8 vCPUs (AMD EPYC).", "r²SCAN single points, with a search for lower electronic states (216 atoms): 815 s on 16 vCPUs (AMD EPYC).", "PBEsol relaxation of the unit cell, with starts or steps proposed by the learned potential PET-MAD, and its Berry phases (4 atoms): 20 s on 8 vCPUs (AMD EPYC).", "PBEsol single points, with a search for lower electronic states (216 atoms): 214 s on 16 vCPUs (AMD EPYC).", "LDA relaxation of the unit cell, with starts or steps proposed by the learned potential PET-MAD, and its Berry phases (4 atoms): 17 s on 8 vCPUs (AMD EPYC).", "LDA single points, with a search for lower electronic states (216 atoms): 188 s on 16 vCPUs (AMD EPYC).", "HSE06 relaxation of the unit cell, with starts or steps proposed by the learned potential PET-MAD (4 atoms): 19 s on 8 vCPUs (AMD EPYC).", "HSE06 single points, with a search for lower electronic states (216 atoms): 131 s on one H200."]}